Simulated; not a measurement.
{"formula": "Sr3Ga3Ge2NbO14", "space_group": "P321", "property": "lattice thermal conductivity", "of": {"temperature_K": 600}, "method": {"name": "the phonons' Boltzmann equation with three-phonon, four-phonon and isotope scattering, and wave-like tunnelling between branches, on forces from r²SCAN", "program": "The DFT code, phono3py 4.13 and FourPhonon 1.3, with our own scripts for the force constants", "known_error": "In our test of r²SCAN near 300 K on 7 crystals with such strongly damped phonons, it was typically a factor of 1.4 from the measured value, and mostly too low."}, "notes": ["The crystal is taken as perfectly ordered, and any mixing of its elements on one kind of site, as in a solid solution, would usually lower the conductivity, and greatly if their masses differ widely.", "The conductivity is a mean over directions, for the perfect lattice as it is at 0 K, whether or not that survives to this temperature.", "The force constants were fitted to the forces in 62 randomly displaced supercells, with Born charges found by perturbation theory with r²SCAN.", "The strongest bonds set the cubic forces' share, which says little of a loosely held atom.", "The carriers' medians are weighted by the heat that each mode carries, and that of the free path needn't be the product of the other two. These medians follow whichever modes still carry the heat, so more scattering can raise them.", "Branches are counted from the lowest at each wavevector.", "The phonons' mesh has 225 wavevectors, and a listed mode's share of the heat is that of all its equivalent wavevectors together. The modes nearest Γ also stand for the longer waves that the mesh misses, so their shares, and those of the lowest frequencies, depend on the mesh. The four-phonon rates are sampled at random, so the lifetime and share of a mode that is scattered mostly that way can be far off.", "Tunnelling between branches is in the conductivity, and is left out of the shares of the heat and of the medians.", "The grains' walls are taken to scatter every phonon. The values by axis within one grain have the bulk crystal's tunnelling.", "An element's sites are numbered in the order in which the structure lists them.", "Wavevectors q are in the reciprocal axes of the conventional cell.", "The remaining notes are on the crystal's structure and ground state.", "In a wide-gap oxide of Ti, V, Nb, Ta, Mo or W, the gap in r²SCAN is typically 0 to 15% below the measured edge of absorption, by our tests."], "caution": "Some of these results are doubtful; see the notes after them.", "values": {"conductivity_W_per_m_K": 1.3, "conductivity_by_axis_W_per_m_K": {"a": 1.2, "b": 1.2, "c": 1.5}, "isotopically_pure_conductivity_W_per_m_K": 1.3, "conductivity_in_100_nm_grains_W_per_m_K": 1.2, "conductivity_by_axis_within_one_100_nm_grain_W_per_m_K": {"a": 1.1, "b": 1.1, "c": 1.4}, "frequency_below_which_heat_is_carried_in_100_nm_grains_cm-1": {"50%": 59, "90%": 313}, "percent_of_heat_by_the_lowest_three_branches_in_100_nm_grains": 58, "lattice_thermal_diffusivity_mm2_per_s": 0.46, "isochoric_heat_capacity_MJ_per_m3_K": 2.81, "heat_carriers": {"median_free_path_nm": 4.8, "median_speed_km_per_s": 2.5, "median_lifetime_ps": 1.8, "percent_of_heat_capacity_that_carries_half_the_heat": 0.75}, "frequency_below_which_heat_is_carried_cm-1": {"50%": 53, "90%": 301}, "percent_of_heat_by_frequency_cm-1": {"0 to 100": 73, "100 to 200": 11, "200 to 300": 6, "300 to 400": 4, "400 to 500": 1, "500 to 600": 2, "over 600": 4}, "percent_of_heat_by_branch": {"1": 27, "2": 30, "3": 4, "4": 4, "5": 4, "6": 1, "7 to 69": 28}, "modes_that_carry_the_most_heat": [{"branch": 1, "at": "q = (1/5, 0, 0)", "equivalent_wavevectors": 6, "frequency_cm-1": 26, "speed_km_per_s": 2.8, "lifetime_ps": 8.1, "percent_of_heat": 7.1}, {"branch": 2, "at": "q = (1/5, 0, 0)", "equivalent_wavevectors": 6, "frequency_cm-1": 29, "speed_km_per_s": 3.0, "lifetime_ps": 6.1, "percent_of_heat": 6.5}, {"branch": 2, "at": "q = (1/5, 0, 1/9)", "equivalent_wavevectors": 6, "frequency_cm-1": 37, "speed_km_per_s": 3.0, "lifetime_ps": 5.1, "percent_of_heat": 4.2}, {"branch": 1, "at": "q = (0, 0, 1/9)", "equivalent_wavevectors": 2, "frequency_cm-1": 23, "speed_km_per_s": 3.2, "lifetime_ps": 12, "percent_of_heat": 3.8}, {"branch": 2, "at": "q = (1/5, 1/5, 1/9)", "equivalent_wavevectors": 12, "frequency_cm-1": 53, "speed_km_per_s": 2.7, "lifetime_ps": 3.2, "percent_of_heat": 3.6}, {"branch": 2, "at": "q = (0, 0, 1/9)", "equivalent_wavevectors": 2, "frequency_cm-1": 23, "speed_km_per_s": 3.1, "lifetime_ps": 12, "percent_of_heat": 3.5}, {"branch": 2, "at": "q = (0, 1/5, 1/9)", "equivalent_wavevectors": 6, "frequency_cm-1": 34, "speed_km_per_s": 2.6, "lifetime_ps": 5.3, "percent_of_heat": 3.4}, {"branch": 1, "at": "q = (0, 1/5, 1/9)", "equivalent_wavevectors": 6, "frequency_cm-1": 32, "speed_km_per_s": 2.6, "lifetime_ps": 4.8, "percent_of_heat": 3.0}], "heat_capacity_weighted_anharmonic_linewidth_percent_of_frequency": 6.8, "cubic_forces_at_classical_thermal_displacements_percent_of_harmonic": 23, "four_phonon_percent_of_heat_carrying_phonons_scattering": 24, "tunnelling_percent_of_conductivity": 54}, "structure": {"cell": {"a": 8.39, "c": 5.12}, "sites": [["Sr", "3e", 0.4247, 0, 0], ["Ga", "3f", 0.7519, 0, 0.5], ["Ge", "2d", "1/3", "2/3", 0.4686], ["Nb", "1a", 0, 0, 0], ["O", "2d", "1/3", "2/3", 0.8034], ["O", "6g", 0.0897, 0.2183, 0.7666], ["O", "6g", 0.1587, 0.6951, 0.3201]], "relaxed_in": "r²SCAN", "starting_structure": "a calculated one from the Materials Cloud three-dimensional crystals database, as copied in the data set Massive Atomic Diversity"}, "ground_state": {"method": "r²SCAN", "program": "dft", "energy_above_hull_meV_per_atom": 0, "magnetic_order": "none"}, "notes_on_the_results": {"notes": ["The conductivity would be 19% higher without four-phonon scattering, and unchanged in the relaxation-time approximation.", "Our own correction for the longest sound waves, which phono3py's mesh samples poorly, gives 7% of the conductivity.", "Tunnelling isn't calculated again for the mean values without four-phonon scattering, with one isotope of each element and in grains, but is held at 0.69 W/(m K).", "By the fitted force constants, the lowest optical mode at Γ is 59 cm⁻¹, with 67% of its kinetic energy on O (63% on O3) and 24% on Sr; and the lowest mode of the waves that double the cell, at M, is 56 cm⁻¹, moving the atoms mostly perpendicular to c, with 29% of its kinetic energy on Sr, 24% on O (14% on O2), 20% on Ga, 17% on Nb and 11% on Ge.", "At 600 K its phonons are strongly damped. Heat then also shifts their frequencies, which is left out, and can change the value by a third or more.", "A separate calculation of its harmonic spectrum, by frozen waves, found no imaginary mode at its own wavevectors."]}, "run_times": {"this_property": ["Drawing of randomly displaced supercells: 2 s on 4 vCPUs (Intel Xeon).", "r²SCAN single point, 64 runs: from 9 s (69 atoms, 4 k-points) to 32 s (115 atoms, 2×2×2 k-mesh) on 16 vCPUs (AMD EPYC), summing to 17 min.", "r²SCAN single point, 2 runs (92 atoms, 2 k-points): 20 to 31 s each on 4 vCPUs (AMD EPYC).", "r²SCAN DFPT permittivity and Born charges with their ground state (23 atoms, 36 k-points, further k-points of its own for the field's response): 23 s on 16 vCPUs (AMD EPYC).", "phono3py and FourPhonon, phonon Boltzmann transport with three-phonon scattering and randomly sampled four-phonon processes, after a fit of force constants to given forces (23 atoms, 225 three-phonon q-points): 3.5 min on 16 vCPUs (AMD EPYC).", "Together these used 5.6 vCPU-hours."]}}